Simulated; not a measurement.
{"formula": "RbCuCl3", "space_group": "Pbcn", "property": "orbital make-up of the electronic states", "method": {"name": "r²SCAN+U+rVV10 (U = 3 eV on Cu), with Löwdin's projections of the states", "program": "our DFT code", "known_error": "In our tests on eleven compounds of Cr to Ni, VASP's U, which acts on other orbitals than our DFT code's, gave the d states 1 to 9 points more of the valence edge, in one made the lowest empty state another band's, and moved the d states' centre up by up to 0.4 eV and the anion's p down by up to 0.6 in the five where those were compared, while another choice of orbitals often changes a share by 10 to 60% of itself."}, "notes": ["Our DFT code projects the states on free atoms' orbitals, made orthogonal by Löwdin's method, and our own script averages over energy, so counts and shares are approximate.", "A shell's centre is the mean energy of the middle 80% of its filled states, over all its element's atoms, and its marks are the means around their 10% and 90% points. Its count includes its share of the bonds, so a formally empty shell has one too.", "Energies are from the valence-band top, and states are counted down to −12 eV, or −17 for Rb 4p and Cl 3p. A shell may have gaps between its marks, so its centre is a mean and needn't be a level. Weight in a distant band can pull a mark far out, and the centre too.", "The U lowers the filled states of the shell that it acts on and raises the empty ones, so these figures depend on its size.", "The shares of the highest filled and the lowest empty state are means over any states that are degenerate with them. Those within 0.3 eV can differ, since a flatter band nearby can outweigh that state.", "The rest of the states lies in shells that aren't named, such as most elements' outer s, or in no orbital, as between the atoms. Most metals' empty p shells aren't projected on, so their neighbours' counts and shares take in part of that weight.", "These states are calculated without spin–orbit coupling, which would split Rb 4p.", "The remaining notes are on the crystal's structure and ground state.", "In our tests on five chlorides and bromides, the gap in r²SCAN with a U was up to 1.5 eV too narrow.", "r²SCAN+U+rVV10 can choose the wrong magnetic order, or give one to a crystal that really has none."], "caution": "The crystal's structure or ground state is in some doubt; see the notes after the results.", "structure": {"cell": {"a": 6.929, "b": 11.72, "c": 6.082}, "sites": [["Rb", "4c", 0, 0.3362, 0.25], ["Cu", "4a", 0, 0, 0], ["Cl", "4c", 0, 0.8468, 0.25], ["Cl", "8d", 0.2451, 0.0849, 0.1939]], "relaxed_in": "r²SCAN+U+rVV10 (U = 3 eV on Cu)", "starting_structure": "a calculated one from the Materials Project"}, "values": {"filled_shells": {"Rb 4p": {"electrons_per_atom": 6.0, "centre_eV": -8.89, "lower_mark_eV": -8.9, "upper_mark_eV": -8.8}, "Cu 3d": {"electrons_per_atom": 9.3, "centre_eV": -3.34, "lower_mark_eV": -4.8, "upper_mark_eV": -1.5}, "Cl 3p": {"electrons_per_atom": 5.6, "centre_eV": -1.8, "lower_mark_eV": -4.0, "upper_mark_eV": -0.4}}, "shares_within_0.3_eV_of_the_valence_band_top_percent": {"Cl 3p": 81, "Cu 3d": 18, "the rest": 1}, "shares_within_0.3_eV_of_the_conduction_band_bottom_percent": {"Cu 3d": 54, "Cl 3p": 43, "the rest": 3}, "shares_of_the_highest_filled_state_percent": {"Cl 3p": 83, "Cu 3d": 15, "the rest": 1}, "shares_of_the_lowest_empty_state_percent": {"Cu 3d": 55, "Cl 3p": 41, "the rest": 3}}, "ground_state": {"method": "r²SCAN+U+rVV10", "program": "our DFT code", "energy_above_hull_meV_per_atom": 0, "magnetic_order": "antiferromagnetic"}, "notes_on_the_results": {"notes": ["The highest energy at which Rb 4p holds most of the states is −8.82 eV, and the next band begins 3.50 eV above that.", "The remaining notes are on the crystal's structure and ground state.", "The electrons with a U may settle in several states, and this is the lowest that a search found in this cell."]}, "run_times": {"this_property": ["Our DFT code, r²SCAN+U+rVV10 single point with density of states (40 atoms, 36 k-points, 180-point k-mesh for the density of states, spin-polarised): 8.5 min on 16 vCPUs (Intel Xeon)."]}}